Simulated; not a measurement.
{"formula": "La2NS", "space_group": "R-3m", "property": "optical response and colour of a metal", "method": {"name": "r²SCAN", "program": "dft", "known_error": "In our tests on 21 metals, its reflectance near 633 nm missed the measured one by 4 percentage points in the median, but by 19 to 28 in copper, TiN and AuAl₂, and in an earlier test by 38 in VN."}, "notes": ["The spectrum is that of independent particles, without local fields or spin–orbit coupling. The free electrons' damping isn't calculated, but taken as 0.1 eV. The transitions between bands are smeared by 0.1 eV, and their lifetimes, which would smooth peaks and dips, are left out.", "A reflectance is a flat surface's at normal incidence, and the colour is that of its mirror reflection in daylight. They and ε are means over polarisations. The film is free-standing and has that mean ε, and the sunlight is AM1.5G. The sphere is far smaller than the wavelength, and a value for a range is a mean over photon energy. The dip is the lowest clear local minimum from 390 to 750 nm, and its place is only rough.", "r²SCAN misplaces the f levels of La, so the transitions from or to them are unreliable.", "The lowest plasmon is taken as the first energy at which ε₁ rises through zero with an ε₂ under 2, or under 5 if that zero is sharp. The strongest peak of energy loss can lie far higher."], "structure": {"cell": {"a": 3.89, "c": 20.011}, "sites": [["La", "6c", 0, 0, 0.2624], ["N", "3a", 0, 0, 0], ["S", "3b", 0, 0, 0.5]], "relaxed_in": "r²SCAN", "starting_structure": "a calculated one from the Alexandria database"}, "values": {"unscreened_plasma_energy_of_free_electrons_eV": 3.94, "least_unscreened_plasma_energy_over_polarisations_eV": 3.71, "polarisation_of_plasmon_and_onset": "none, as they are those of the mean ε", "lowest_plasmon_eV": 1.84, "interband_onset_eV": 0.4, "width_of_clear_window_above_plasmon_eV": 0.0, "reflectance_percent": {"450 nm": 20, "550 nm": 8, "633 nm": 6, "650 nm": 10}, "permittivity_at_633_nm": {"ε1": 0.99, "ε2": 1.1}, "dip_in_reflectance": {"wavelength_nm": 610, "reflectance_percent": 5}, "interband_ε2": {"0.5 eV": 10, "0.75 eV": 22, "1 eV": 8.1, "1.25 eV": 3.9, "1.5 eV": 2.0, "2 eV": 0.83, "3 eV": 3.5, "5 eV": 8.5}, "colour_CIELAB": {"L*": 35, "a*": 4, "b*": -27, "C*": 27}, "sunlight_absorbed_by_an_opaque_piece_percent": 57, "daylight_through_a_10_nm_film_percent": 90, "width_of_hyperbolic_range_eV": 0.0, "absorption_of_a_small_sphere_in_water_um2_per_um3": {"400 to 700 nm": 7.9, "700 to 1350 nm": 30}, "mean_interband_ε2_from_800_to_2500_nm": 11}, "ground_state": {"method": "r²SCAN", "program": "dft", "energy_above_hull_meV_per_atom": 5, "magnetic_order": "none"}, "notes_on_the_results": {"notes": ["The free electrons' plasma energy is 3.94 eV (4.0 across c and 3.7 along c). With the transitions between bands, the lowest plasmon lies at 1.84 eV, where the mean ε₁ rises through zero and ε₂, with the free electrons' part, is 1.3. By axis, the lowest plasmons are: 1.87 eV across c and 1.77 eV along c.", "Up to 8 eV, the mean ε₂ of the transitions between bands has local peaks of 28 at 0.7 eV, 3.8 at 3.1 eV, 8.6 at 5.0 eV and 9.9 at 7.2 eV. It first reaches 1 at 0.40 eV. It is over 1 at the plasmon, so no clear window, in which it would stay under 1, opens there.", "At 633 nm, depending on the polarisation, it reflects 7% across c and 5% along c, a contrast of 3 points by the unrounded values.", "Between 0.5 and 5 eV, a small sphere of it in water absorbs with its most prominent peak at 1.57 eV, where its cross-section for each volume is 74 μm² per μm³ and ε is −3.3 + 2.0i for the polarisation that absorbs most. The sphere's plasmon needs ε₁ near −3.5 and a small ε₂.", "From 7.29 eV to 7.53 eV, ε₁ is negative for one polarisation and positive for another, and that is the widest of several such stretches. But to count as hyperbolic it has to be larger in size than ε₂ in both, and no such range is 0.05 eV wide. Within that stretch it comes nearest at 7.39 eV, where ε is −0.88 + 9.3i across c and 0.85 + 9.2i along c."]}, "run_times": {"this_property": ["r²SCAN single point with independent-particle optics (4 atoms, 864 k-points, 50 empty bands): 13 min on 4 vCPUs (AMD EPYC)."]}}